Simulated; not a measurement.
{"formula": "Rb2BaThO4", "space_group": "P2/m", "property": "relaxed structure and formation energy", "method": {"name": "r²SCAN", "program": "our DFT code", "known_error": "On oxides and halides in our tests, it missed measured formation enthalpies by 0.07 eV per atom and volumes by 1% on average. Its competing phases and elements may have used any of our builds. Put on one zero, their energies agreed within 0.13 meV per atom in nine of ten, but about one magnetic run in fifty ended in another state."}, "notes": ["A learned potential took the relaxation's first steps, and DFT finished it. No distortion of lower symmetry was looked for, except any that an order of spins or orbitals brings, so the crystal may be unstable against one.", "The values with spin–orbit coupling rest on a further run, with no atom moved. All the others leave it out. In our tests on ThN and ThTe, the coupling raised the formation energy by 0.01 eV per atom in our DFT code, but by 0.06 and 0.03 in VASP.", "The hull is built from a list of measured and predicted phases of these elements, in the same method. Most of those were relaxed by a learned potential and then loosely by DFT, which in a few left the potential's cell as it was.", "In our tests the cohesive energies of Th to Cm missed by up to 1 eV per atom.", "A label such as Rb1 counts that element's sites, in the structure's order.", "The formation energy is relative to bcc Rb, bcc Ba, fcc Th and O₂ molecules.", "Our list of phases has no other structure of this formula, so none was compared.", "Thorium has no stable isotope, so this crystal is radioactive.", "The gap in r²SCAN is typically 20 to 30% too narrow, by our tests.", "With spin–orbit coupling a gap in r²SCAN is usually too narrow, so it needn't be nearer the real one than the gap without."], "values": {"formation_energy_eV_per_atom": -2.74, "energy_above_hull_meV_per_atom": 10, "cohesive_energy_eV_per_atom": 5.35, "band_gap_eV": 3.2, "gap_is_direct": true, "least_direct_gap_eV": 3.2, "density_g_per_cm3": 6.03, "volume_Å3_per_atom": 20.79, "magnetic_order": "none", "formation_energy_with_spin_orbit_eV_per_atom": -2.741, "band_gap_with_spin_orbit_eV": 3.08, "least_direct_gap_with_spin_orbit_eV": 3.08, "dimensions_of_bonding": 3, "is_polar": false, "nearest_neighbours_Å": {"Th–O": 2.27, "Ba–O": 2.66, "Rb–O": 2.9}, "neighbours": {"Rb1": "6 O (4 at 3.07 and 2 at 3.33 Å) [RbO₆ octahedron, angles 76 to 104°]", "Rb2": "6 O (4 at 2.90 and 2 at 2.93 Å)", "Ba": "6 O (4 at 2.66 and 2 at 2.73 Å) [BaO₆ octahedron, angles 73 to 107°]", "Th": "6 O (2 at 2.27 and 4 at 2.43 Å) [ThO₆ octahedron, angles 78 to 102°]", "O1": "1 Th at 2.27 Å, 2 Ba at 2.66 Å and 3 Rb (2 at 2.90 and 1 at 3.33 Å)", "O2": "2 Th at 2.43 Å (102° apart), 1 Ba at 2.73 Å and 3 Rb (1 at 2.93 and 2 at 3.07 Å)"}, "shortest_distances_of_other_pairs_Å": {"Rb–Rb": 3.78, "Ba–Ba": 3.78, "Th–Th": 3.78, "Ba–Th": 3.86, "Rb–Ba": 3.94, "Rb–Th": 3.94}, "lowest_mixture_of_other_formulas": [{"formula": "Rb2ThO3", "space_group": "C2/m", "share_of_atoms": 0.75, "formation_energy_eV_per_atom": -2.747, "structure_is_by_analogy": true}, {"formula": "BaO", "space_group": "Fm-3m", "share_of_atoms": 0.25, "formation_energy_eV_per_atom": -2.759, "structure_is_from": "the Materials Project"}], "energy_above_that_mixture_meV_per_atom": 10}, "structure": {"cell": {"a": 6.735, "b": 3.781, "c": 6.938, "beta": 109.7}, "sites": [["Rb", "1a", 0, 0, 0], ["Rb", "1e", 0.5, 0.5, 0], ["Ba", "1f", 0, 0.5, 0.5], ["Th", "1g", 0.5, 0, 0.5], ["O", "2m", 0.2772, 0, 0.683], ["O", "2n", 0.2985, 0.5, 0.3142]], "relaxed_in": "r²SCAN", "before_relaxation": {"source": "a calculated one from the Alexandria database", "space_group": "P2/m", "cell": {"a": 6.788, "b": 3.816, "c": 7.026, "beta": 109.72}, "sites": [["Rb", "1a", 0, 0, 0], ["Rb", "1e", 0.5, 0.5, 0], ["Ba", "1f", 0, 0.5, 0.5], ["Th", "1g", 0.5, 0, 0.5], ["O", "2m", 0.2796, 0, 0.6821], ["O", "2n", 0.2995, 0.5, 0.3153]]}}, "notes_on_the_results": {"notes": ["Through its 6 O, Ba shares edges with 2 Ba and 4 Th. Through its 6 O, Th shares edges with 4 Ba and 2 Th. That count leaves out Rb.", "No moments survive from a start with parallel spins.", "The band gap is direct, at Γ."]}, "run_times": {"relaxation_and_ground_state": ["The learned potential PET-MAD, first guess at the structure, which DFT may not use (8 atoms): 13 s on 4 vCPUs (AMD EPYC).", "Our DFT code, r²SCAN single point, 3 runs (8 atoms): from 9 s (54 k-points, spin-polarised) to 17 s (240 k-points) on 4 vCPUs (Intel Xeon), summing to 36 s.", "Our DFT code, r²SCAN relaxation (8 atoms, 54 k-points, 6 steps): 14 s on 4 vCPUs (Intel Xeon).", "Our DFT code, r²SCAN single point with band energies, 2 runs (8 atoms, 54 k-points): 8 s (bands at 5 k-points) and 12 s (bands at 124 k-points) on 4 vCPUs (Intel Xeon).", "Our DFT code, r²SCAN+SOC single point with band energies (8 atoms, 36 k-points, bands at 11 k-points): 37 s on 4 vCPUs (Intel Xeon).", "Our DFT code, r²SCAN+SOC single point with band energies (8 atoms, 36 k-points, with a search for the band edges over many further k-points): 19 s on 16 vCPUs (Intel Xeon).", "Together these used 13 vCPU-minutes."]}}